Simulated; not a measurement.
{"formula": "Ir2Al2Si", "space_group": "P-3m1", "property": "electric field gradients and quadrupole couplings", "method": {"name": "r²SCAN", "program": "dft", "known_error": "These runs use's own PAW data, which differ from the ground state's."}, "notes": ["The gradients are for atoms at rest. Vzz is the tensor's principal value of largest size. A coupling is the size of eQVzz/h, for the isotope's tabulated quadrupole moment Q (Stone, IAEA, INDC(NDS)-0833, 2021).", "Spin–orbit coupling is left out, which can move the gradients at and beside Ir. In our tests it moved some heavy elements' by next to nothing, and Bi's in Bi₂Se₃ by over half."], "caution": "Some of these results are doubtful; see the notes after them.", "values": {"sites": {"Ir": {"Vzz_1e21_V_per_m2": -6.15, "asymmetry": 0.0, "Vzz_axis": "along c (towards a neighbouring Al)", "isotope": "191Ir", "quadrupole_coupling_size_MHz": 121, "highest_NQR_line_MHz": 60.6}, "Al": {"Vzz_1e21_V_per_m2": -2.22, "asymmetry": 0.0, "isotope": "27Al", "quadrupole_coupling_size_MHz": 7.85, "highest_NQR_line_MHz": 2.36}, "Si": {"Vzz_1e21_V_per_m2": 5.07, "asymmetry": 0.0}}}, "structure": {"cell": {"a": 4.076, "c": 5.216}, "sites": [["Ir", "2d", "1/3", "2/3", 0.1532], ["Al", "2d", "1/3", "2/3", 0.6353], ["Si", "1a", 0, 0, 0]], "relaxed_in": "r²SCAN", "starting_structure": "a calculated one from the Alexandria database"}, "ground_state": {"method": "r²SCAN", "program": "dft", "energy_above_hull_meV_per_atom": 60, "magnetic_order": "none"}, "notes_on_the_results": {"notes": ["At Ir, a coarser mesh of k-points changes the gradient by 6%.", "By Löwdin's projections in the DFT code, Ir's d orbitals hold 8.20 electrons, and dxy + dx²−y² − (dxz + dyz)/2 − dz² is −0.06, with z along the axis of Vzz. These counts move charge from anions to cations, so they compare only between sites with like neighbours, and to about 0.03 electron. A positive imbalance makes Vzz more positive, but uneven p orbitals, which aren't counted, often outweigh it.", "The gradient at Ir is less sure than the known error says.", "At Al and Si, a coarser mesh of k-points may change the gradient by up to a quarter, or by 0.04 × 10²¹ V/m² where it is small."]}, "run_times": {"this_property": ["r²SCAN single point with electric field gradients (5 atoms, 6,174 k-points): 24 s on 4 vCPUs (Intel Xeon).", "r²SCAN single point with electric field gradients on a coarser k-mesh as a check (5 atoms, 2,916 k-points): 40 s on 4 vCPUs (Intel Xeon).", "r²SCAN single point (5 atoms, 1,152 k-points): 9 s on 4 vCPUs (AMD EPYC).", "Together these used 4.9 vCPU-minutes."]}}